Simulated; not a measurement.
{"formula": "SmCo4B4", "space_group": "P4_2/n", "property": "a calculation that gave no result", "of": {"calculation": "a swap", "settings": {"elements": "metals"}}, "method": {"name": "a swap, for the crystal as relaxed in r²SCAN", "program": "our DFT code"}, "notes": ["The remaining notes are on the crystal's structure and ground state.", "Sm is calculated as trivalent, with its 4f electrons held in the core, so their moment and levels are left out. Its PAW file is pslibrary's, regenerated with an added f projector that was set by agreement with VASP."], "caution": "Some of these results are doubtful; see the notes after them.", "structure": {"origin_choice": 2, "cell": {"a": 6.981, "c": 3.768}, "sites": [["Sm", "2a", 0.25, 0.25, 0.25], ["Co", "8g", 0.1083, 0.6342, 0.1439], ["B", "8g", 0.0467, 0.9119, 0.1469]], "relaxed_in": "r²SCAN", "starting_structure": "a calculated one from the Materials Project"}, "ground_state": {"method": "r²SCAN", "program": "our DFT code", "energy_above_hull_meV_per_atom": 0, "magnetic_order_without_4f_moments": "antiferromagnetic", "kind_of_order_is_decided_in_this_method": false}, "notes_on_the_results": {"notes": ["Those differ slightly, which adds to the error of any difference between the runs, and can by itself fail a check.", "It was stopped before it finished.", "The remaining notes are on the crystal's structure and ground state.", "One compound that might be among its lowest competing phases, Sm₁₁Co₄₀B₄₀ (from the Materials Project, space group P-42_1c, with 182 atoms in its primitive cell), went uncalculated, so the energy above the hull may be too low.", "Learned potentials relaxed some other structures of this formula and put them higher, and DFT didn't calculate them, so one may still be lower.", "The magnetic order is undecided, since the lowest states are too close to rank with confidence. DFT often gives a metal weak moments, outside its 4f shells, that the real one lacks, so this one's may not be real. In the real crystal, ordered 4f spins can induce such weak moments, and set their order."]}, "run_times": {"this_calculation": ["The learned potential PET-OMat, relaxations of a supercell with an antisite pair (108 atoms, 16 defect positions): 1.7 min on 16 vCPUs (AMD EPYC).", "Our DFT code, r²SCAN relaxation in a fixed cell, 7 runs (108 atoms, 16 k-points, spin-polarised): from 5.3 min (6 steps) to 31 min (11 steps) on 16 vCPUs (AMD EPYC), summing to 2.2 h.", "Our DFT code, r²SCAN relaxation in a fixed cell, with its SCF unconverged, 5 runs (108 atoms, 16 k-points, spin-polarised): from 2.5 h (4 steps) to 3.6 h (8 steps) on 16 vCPUs (AMD EPYC), summing to 16 h.", "Our DFT code, r²SCAN single point, 9 runs (spin-polarised): from 23 s (36 atoms, 48 k-points) to 13 min (108 atoms, 16 k-points) on 16 vCPUs, summing to 63 min.", "Our DFT code, r²SCAN relaxation in a fixed cell (108 atoms, 16 k-points, spin-polarised, 8 steps): 3.7 h on 16 vCPUs (AMD EPYC).", "Our DFT code, r²SCAN relaxation in a fixed cell, out of memory, 5 runs (108 atoms, 16 k-points, spin-polarised): 5 to 12 s each on 32 vCPUs, summing to 40 s.", "Together these used 364 vCPU-hours."]}}